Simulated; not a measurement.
{"property": "binding energies and charge levels of a defect pair", "host": "crystalline InGaZnO₄, with Ga and Zn ordered in rows", "formula": "InGaZnO4", "space_group": "P2/m", "defect": "Al on a site of Zn next to Si on a site of Ga", "symbol": "Al_Zn–Si_Ga", "method": "The defects' values and the gaps are calculated by DFT, and not measured. The main ones are the hybrid HSE06's, with PBE0's and r²SCAN's beside them where those were obtained. The program is the DFT code, a plane-wave PAW code, at 420 eV, with one mean-value k-point in each supercell. In every functional the cell is held at r²SCAN's lattice, and the host's sites and the distances between them are r²SCAN's. At each charge r²SCAN relaxed many starts in the small cell (sites, bonds made or broken, spins and random moves), and the best of those in the main cell. HSE06 then relaxed the best few at the charges that might be stable, with further starts where a carrier might settle on one atom. PBE0, whose gap is wider, relaxed HSE06's lowest states again. Charged cells have Kumagai and Oba's correction (Phys. Rev. B 89, 195205), by our own code, with the static permittivity. Band edges are the perfect crystal's in the same functional, a hybrid's from a coarse mesh plus r²SCAN's change to a fine one, and they aren't shifted to the measured gap. As a check of the size, r²SCAN's lowest structures were relaxed again in the large cell. There is no spin–orbit coupling, dispersion term or vibrational energy. Each run's spin is collinear and fixed. Open shells with no net spin were tried only on dangling bonds in a covalent crystal, or where some moments had turned over by themselves. Holes on separate anions were mostly tried only with parallel spins, so their net spin is undecided.", "known_error": "Against 60 measured levels of pairs, most of them in Si and none a deep one in an oxide, this method's HSE06 missed by 0.09 eV on average and by at most 0.42, so close levels or spins may be in the wrong order, and 14 of the 60 came out metastable or at or beyond a band's edge. Against 18 measured binding energies HSE06 missed by 0.21 eV on average and by at most 0.74, nearly always binding too strongly. Other functionals' values weren't checked against measurements. Levels in wide-gap oxides and nitrides are probably less sure, since they move with the share of exact exchange. The large cell moved about 95% of r²SCAN's levels and bindings by 0.09 eV or less, though it tends to move a layered host's further. Searching 61 defects again, with three times the random moves, found a lower state in HSE06 for 5 of them, by 0.2 to 0.5 eV, and at 7 of 183 stable charges.", "definitions": "The two parts are nearest neighbours of their kinds of site, and an interstitial lies beside its partner or on an atom beside it. A binding energy is the separate parts' energy less the pair's, so it's positive where they attract. At a fixed charge the parts share it in the cheapest way that their counted states allow, which may leave a hole (h⁺) or an electron (e⁻) to the crystal. At a given Fermi level each has its own stable charge, and electrons come and go at that level. A neutral defect is the lowest of its neutral state and its charged ones with their carriers given to the crystal, at the band's edge or self-trapped. Each charge has the lowest sites, shape and spin that were found for it, so a level may join states on unlike sites. Levels are thermodynamic. Stable charges, structures and unlabelled values are HSE06's. A level at or just beyond an edge is of a localised state, and may lie inside the real gap, above all where HSE06's is too narrow. Another functional's values are for the same charges, from its own valence band, and may lie outside its own gap. They're left out where no such state was obtained in it, or its lowest isn't counted. A state isn't counted if a carrier has over 30% of its weight spread on the far half of the atoms, so shallow, hydrogen-like levels are missing, and such a donor or acceptor shows as charged across the gap. Nor is one in which the host breaks down at an extreme charge, by joining its anions with more holes than the parts bring or by further atoms leaving their sites, though most that have a milder charge's shape do count, as do most pairs with v_O at +2. Such states weren't searched in full. A state's energy is its cell's less the perfect cell's, with its electrons exchanged at the valence band's top and no reservoir for its atoms. Its nearest atoms are in Å from its middle. An atom's moment is the spin in its share of the cell, which can be a neighbour's dangling bond's. A small v is a vacancy.", "notes_with_values_in_HSE06_unless_they_name_another_method": [], "band_gap_eV": {"HSE06": 2.98, "PBE0": 3.68, "r2SCAN": 1.78}, "binding_energies": {"at_fixed_charge": [{"reaction": "Al_Zn(+1) + Si_Ga(+1) → Al_Zn–Si_Ga(+2)", "binding_eV": {"HSE06": -0.24, "PBE0": -0.25, "r2SCAN": -0.24, "r2SCAN_in_the_large_cell": -0.25}}], "by_fermi_level_in_HSE06": [{"fermi_level": "the valence band's top", "reaction": "Al_Zn(+1) + Si_Ga(+1) → Al_Zn–Si_Ga(+2)", "binding_eV": {"HSE06": -0.24}}, {"fermi_level": "mid-gap", "reaction": "Al_Zn(+1) + Si_Ga(+1) → Al_Zn–Si_Ga(+2)", "binding_eV": {"HSE06": -0.24}}, {"fermi_level": "the conduction band's bottom", "reaction": "Al_Zn(+1) + Si_Ga(+1) → Al_Zn–Si_Ga(+2)", "binding_eV": {"HSE06": -0.24}}], "between_neutral_defects_in_HSE06": {"binding_eV": {"HSE06": -0.24}, "with_their_carriers_in_the_crystal": ["Al_Zn–Si_Ga(+2)", "Al_Zn(+1)", "Si_Ga(+1)"]}}, "stable_charges_in_HSE06": [2], "charge_transition_levels": [], "parts_alone": {"Al_Zn": {"stable_charges_in_HSE06": [1], "charge_transition_levels": []}, "Si_Ga": {"stable_charges_in_HSE06": [1], "charge_transition_levels": []}}, "states": [{"method": "HSE06", "charge": 2, "stable_for_fermi_levels_eV": [0.0, 2.98], "net_spin_μB": 0, "structure": "One Al lies on a 5-fold site of Zn, with 4 O at 1.77 to 1.81 Å. One Si lies 0.33 Å from a 5-fold site of Ga, with 4 O at 1.63 to 1.67 Å. Those two atoms are 3.61 Å apart.", "energy_eV": {"HSE06": 5917.509}, "of_which_Kumagai_Oba_correction_eV": 0.444, "nearest_atoms": ["Al -0.83 0.45 -1.54", "Si 0.83 -0.45 1.54", "O 2.18 0.33 1.07", "O 0.80 -0.47 3.19", "O 0.85 -2.05 1.08", "O -0.56 0.38 1.10", "O 0.72 -0.35 -1.24", "O -0.90 0.46 -3.32", "O -0.79 2.16 -1.04", "O -2.36 -0.42 -1.10"]}], "search": {"charges_tried": [0, 1, 2], "r2SCAN_relaxations_in_the_small_cell": 140, "r2SCAN_relaxations_in_the_main_cell": 5, "HSE06_relaxations": 1}, "host_crystal": {"lattice": "relaxed in r²SCAN", "primitive_cell_Å": ["6.6339 0.0247 0.0277", "-1.6478 2.8541 0.0000", "1.6985 0.9806 8.6079"], "atoms_Å": ["Ga 1.6543 2.8578 0.0470", "In 1.6927 2.8800 5.5759", "Ga 0.0327 1.9216 2.4968", "O 1.6350 2.8467 2.2002", "O 0.0520 1.9327 0.3436", "O 6.6606 1.9428 4.4664", "O 5.0066 0.9878 6.7130", "Zn 1.6929 0.9774 8.5639", "In 5.0097 2.8923 5.5897", "Zn 3.3403 1.9285 2.5878", "O 5.0529 2.9173 2.3209", "O 3.2680 1.8868 0.2505", "O 3.3670 1.9440 4.5695", "O 1.6662 0.9620 6.5822"], "static_permittivity_in_r2SCAN_xx_yy_zz": [9.2, 9.1, 17.2], "supercells": {"small": {"atoms": 84, "nearest_image_Å": 9.9}, "main": {"atoms": 168, "nearest_image_Å": 13.2, "matrix": [[-2, -3, 1], [0, 3, -1], [-1, -3, -1]], "k_point": [0.147, 0.187, -0.292]}, "large": {"atoms": 336, "nearest_image_Å": 17.3}}}, "run_times": ["search of many r²SCAN relaxations, four at a time, in the small cell, 7 runs (84 atoms): 916 to 1,885 s each on 16 vCPUs (AMD EPYC).", "r²SCAN relaxation, in the main cell, 6 runs: 76 to 148 s each on 8 vCPUs (AMD EPYC).", "HSE06 band edges, in the primitive cell (14 atoms): 20 s on 32 vCPUs (AMD EPYC).", "r²SCAN band edges, in the primitive cell, 2 runs (14 atoms): 8 to 75 s each on 32 vCPUs (AMD EPYC).", "HSE06 relaxation, in the main cell, 2 runs: 7 s each on one H100.", "r²SCAN relaxation, in the large cell: 64 s on 32 vCPUs (AMD EPYC).", "r²SCAN relaxation, in the large cell: 7 s on one H100.", "PBE0 relaxation, in the main cell, 2 runs: 7 s each on one H100.", "PBE0 band edges, in the primitive cell (14 atoms): 19 s on 32 vCPUs (AMD EPYC)."]}